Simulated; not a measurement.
{"formula": "Ag2CoF4", "space_group": "Pbca", "property": "Bader charges", "method": {"name": "r²SCAN+U (U = 2.3 eV on Co), with Bader's analysis of the density", "program": "our DFT code", "known_error": "In our tests on over 100 crystals, our DFT code's and VASP's mean charges of an element differed by 0.01 e in the median, and by about 0.3 e at most, in perchlorates, where our DFT code's match a calculation with all the electrons."}, "notes": ["A Bader charge is not an oxidation state: in a salt it's usually smaller, and in an alloy it also counts how the atoms share the space.", "Our own script averages the atoms' charges, and gives any maximum of the density on a bond between two like atoms of a non-metal or metalloid to those atoms.", "The remaining notes are on the crystal's structure and ground state.", "In our tests on five chlorides and bromides, the gap in r²SCAN with a U was up to 1.5 eV too narrow. We have tested no fluoride, whose gap may be several eV too narrow.", "r²SCAN+U can choose the wrong magnetic order, or give one to a crystal that really has none."], "structure": {"cell": {"a": 5.519, "b": 12.701, "c": 5.443}, "sites": [["Ag", "8c", 0.0253, 0.1607, 0.4951], ["Co", "4a", 0, 0, 0], ["F", "8c", 0.0122, 0.6598, 0.5378], ["F", "8c", 0.1805, 0.5153, 0.1787]], "relaxed_in": "r²SCAN+U (U = 2.3 eV on Co)", "starting_structure": "a calculated one from the Alexandria database"}, "values": {"mean_charges_e": {"Ag": 0.78, "Co": 1.54, "F": -0.77}, "mean_basin_volumes_Å3": {"Ag": 19.2, "Co": 8.7, "F": 12.1}}, "ground_state": {"method": "r²SCAN+U", "program": "our DFT code", "energy_above_hull_meV_per_atom": 25, "magnetic_order": "antiferromagnetic"}, "run_times": {"this_property": ["Our DFT code, r²SCAN+U single point with Bader charges (28 atoms, 100 k-points, spin-polarised): 3.0 min on 16 vCPUs (Intel Xeon)."]}}